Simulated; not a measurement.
{"formula": "Cs2TlBr5", "space_group": "Pnma", "property": "refractive index and optical absorption", "method": {"name": "r²SCAN+rVV10 by independent particles, moved to HSE06's gap, without excitons, local fields, phonons or spin–orbit coupling", "program": "dft", "known_error": "In our tests on 54 crystals with direct gaps over 1.2 eV, it missed the refractive index measured below the gap by 3% on average, while Abbe numbers were about a quarter too high, and absorption near the edge was often only half the measured."}, "notes": ["If p, d or f levels of Tl form a band edge, spin–orbit coupling mixes them, which can brighten a weak or forbidden transition, though not one that parity forbids, and can shrink the spread between polarisations.", "The onsets share the error of HSE06's gap. In our tests on 150 semiconductors to which it gave 1 to 4 eV, HSE06 missed the measured gap by 0.3 eV on average, and was up to about 1 eV too narrow in ionic ones.", "The remaining notes are on the crystal's structure and ground state.", "The gap of a halide in r²SCAN+rVV10 is typically 25 to 35% too narrow, by our tests."], "caution": "Some of these results are doubtful; see the notes after them.", "structure": {"cell": {"a": 13.193, "b": 7.773, "c": 23.323}, "sites": [["Cs", "4c", 0.0346, 0.25, 0.2303], ["Cs", "4c", 0.2273, 0.25, 0.6877], ["Cs", "4c", 0.3799, 0.25, 0.4662], ["Cs", "4c", 0.3833, 0.25, 0.9015], ["Tl", "4c", 0.0565, 0.25, 0.8608], ["Tl", "4c", 0.3966, 0.25, 0.0889], ["Br", "4c", 0.0898, 0.25, 0.3848], ["Br", "4c", 0.1398, 0.25, 0.969], ["Br", "4c", 0.3047, 0.25, 0.1871], ["Br", "4c", 0.472, 0.25, 0.7555], ["Br", "8d", 0.0823, 0.5066, 0.1068], ["Br", "8d", 0.1348, 0.0347, 0.5356], ["Br", "8d", 0.1893, -0.0009, 0.8252]], "relaxed_in": "r²SCAN+rVV10", "starting_structure": "a measured one from the Crystallography Open Database"}, "values": {"refractive_index_at_long_wavelengths": 1.93, "electronic_permittivity": 3.74, "refractive_index_at_589_nm": 2.08, "refractive_index_at_589_nm_by_polarisation": {"along a": 2.03, "along b": 2.15, "along c": 2.06}, "birefringence_at_long_wavelengths": 0.059, "birefringence_at_589_nm": 0.129, "abbe_number": null, "onset_of_direct_absorption_at_1_per_μm_eV": 2.34, "onset_above_band_gap_eV": 0.28, "onset_of_direct_absorption_at_10_per_μm_eV": 3.0, "direct_absorption_at_589_nm_per_μm": 0.028, "efficiency_of_an_ideal_solar_cell_0.5_μm_thick_by_direct_absorption_percent": 14.2}, "ground_state": {"method": "r²SCAN+rVV10", "program": "dft", "energy_above_hull_meV_per_atom": 5, "magnetic_order": "none"}, "notes_on_the_results": {"notes": ["Every transition is moved up by 0.64 eV, which makes the least direct gap 2.06 eV, as in HSE06. That is also its band gap.", "The transition across r²SCAN+rVV10's least direct gap, at Γ, is forbidden or nearly so: its Kane energy 2|p|²/m is under 0.01 eV. The first transition at that point whose mean Kane energy is 1 eV or more lies 1.07 eV higher.", "Some polarisation reaches 1 per μm at 2.28 eV, and at 2.54 eV all of them do, a spread of 0.27 eV. By axis, it is first reached at 2.54 eV along a, 2.28 eV along b and 2.40 eV along c.", "Up to 9 eV, the mean ε₂, smoothed by 0.1 eV, has peaks of 2.5 at 3.4 eV, 3.5 at 5.1 eV and 4.4 at 7.9 eV.", "Light of 589 nm lies above the direct gap, so the index there is the real part of a complex one, which we haven't tested and which can change fast with the wavelength. The mean index rises by 0.1781 from 656 to 486 nm, for an Abbe number of 6.1, which doesn't count, since the crystal absorbs at or near those wavelengths.", "Sunlight (AM1.5G) offers 13.2 mA/cm² above the band gap of 2.06 eV, of which a film 500 nm thick on a mirror, with no reflection at its front, absorbs 8.8. With only the radiative loss of a perfect absorber with that gap, a film's efficiency would be 14.2%."]}, "run_times": {"this_property": ["HSE06 single point (64 atoms, 4 k-points): 82 s on 32 vCPUs (AMD EPYC).", "r²SCAN+rVV10 single point with independent-particle optics (64 atoms, 8 k-points, 663 bands, k·p interpolation between the k-points): 4.4 min on 16 vCPUs (Intel Xeon).", "r²SCAN+rVV10 single point with independent-particle optics (64 atoms, 8 k-points, 1 k-point for the optics, 108 empty bands): 2.2 min on 16 vCPUs (Intel Xeon).", "Together these used 2.5 vCPU-hours."]}}